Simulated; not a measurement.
{"formula": "La2PtGa3", "space_group": "Pmm2", "property": "optical response and colour of a metal", "method": {"name": "r²SCAN", "program": "dft", "known_error": "In our tests on 21 metals, its reflectance near 633 nm missed the measured one by 4 percentage points in the median, but by 19 to 28 in copper, TiN and AuAl₂, and in an earlier test by 38 in VN."}, "notes": ["The spectrum is that of independent particles, without local fields or spin–orbit coupling. The free electrons' damping isn't calculated, but taken as 0.1 eV. The transitions between bands are smeared by 0.1 eV, and their lifetimes, which would smooth peaks and dips, are left out.", "A reflectance is a flat surface's at normal incidence, and the colour is that of its mirror reflection in daylight. They and ε are means over polarisations. The film is free-standing and has that mean ε, and the sunlight is AM1.5G. The sphere is far smaller than the wavelength, and a value for a range is a mean over photon energy.", "r²SCAN misplaces the f levels of La, so the transitions from or to them are unreliable.", "The lowest plasmon is taken as the first energy at which ε₁ rises through zero with an ε₂ under 2, or under 5 if that zero is sharp. The strongest peak of energy loss can lie far higher. Over 8 eV ε₁ often grazes zero, so the plasmon can be many eV wide, and another zero could have counted. Its energy hasn't been tested against measurement."], "values": {"unscreened_plasma_energy_of_free_electrons_eV": 3.02, "least_unscreened_plasma_energy_over_polarisations_eV": 2.61, "polarisation_of_plasmon_and_onset": "along a", "lowest_plasmon_eV": 13.01, "interband_onset_eV": null, "reflectance_percent": {"450 nm": 40, "550 nm": 43, "633 nm": 44, "650 nm": 45}, "permittivity_at_633_nm": {"ε1": -0.35, "ε2": 11}, "interband_ε2": {"0.5 eV": 59, "0.75 eV": 50, "1 eV": 35, "1.25 eV": 28, "1.5 eV": 20, "2 eV": 11, "3 eV": 9.7, "5 eV": 8.8}, "plasmonic_quality_−ε1/ε2_at_633_nm": 0.03, "colour_CIELAB": {"L*": 72, "a*": 0, "b*": 3, "C*": 3}, "sunlight_absorbed_by_an_opaque_piece_percent": 45, "daylight_through_a_10_nm_film_percent": 37, "width_of_hyperbolic_range_eV": 0.0, "absorption_of_a_small_sphere_in_water_um2_per_um3": {"400 to 700 nm": 19, "700 to 1350 nm": 7.2}, "mean_interband_ε2_from_800_to_2500_nm": 37}, "structure": {"cell": {"a": 4.259, "b": 4.305, "c": 7.698}, "sites": [["La", "1a", 0, 0, 0], ["La", "1b", 0, 0.5, 0.4833], ["Pt", "1c", 0.5, 0, 0.3289], ["Ga", "1c", 0.5, 0, 0.6607], ["Ga", "1d", 0.5, 0.5, 0.1529], ["Ga", "1d", 0.5, 0.5, 0.8266]], "relaxed_in": "r²SCAN", "starting_structure": "a calculated one from the Alexandria database"}, "ground_state": {"method": "r²SCAN", "program": "dft", "energy_above_hull_meV_per_atom": 43, "magnetic_order": "none"}, "notes_on_the_results": {"notes": ["The free electrons' plasma energy is 3.02 eV (3.3 along a, 3.1 along b and 2.6 along c). The plasmon is given for light polarised along a, where the crystal conducts best. That polarisation's ε₁ first rises through zero at 1.78 eV, but with an ε₂ of 8.3 that is too damped to count as a plasmon. The lowest zero that is sharp, or has little loss, is the plasmon at 13.01 eV.", "For light polarised along a, the ε₂ of the transitions between bands is already over 1 at 0.3 eV, the lowest energy that is looked at, so no onset is given. A clear window, in which it stays under 1 just above the plasmon, is looked for only where the plasmon lies under 5 eV.", "At 633 nm, by axis, ε is 2.8 + 8.5i along a, −5.5 + 14i along b and 1.7 + 11i along c. Depending on the polarisation, it reflects 34% along a, 57% along b and 40% along c, a contrast of 23 points.", "The absorption of a small sphere of it in water has no strong, clear peak between 0.5 and 5 eV, but rises to 52 μm² per μm³ by 5 eV. The sphere's plasmon needs ε₁ near −3.5 and a small ε₂.", "From 4.27 eV to 5.30 eV, ε₁ is negative for one polarisation and positive for another, and that is the widest of several such stretches. But to count as hyperbolic it has to be larger in size than ε₂ in both, and no such range is 0.05 eV wide. Within that stretch it comes nearest at 5.15 eV, where ε is 1.1 + 8.4i along a, −1.4 + 10i along b and −1.1 + 11i along c."]}, "run_times": {"this_property": ["r²SCAN single point with independent-particle optics (6 atoms, 392 k-points, 196-point k-mesh for the optics, 110 bands, k·p interpolation between the k-points): 1.7 min on 4 vCPUs (AMD EPYC)."]}}